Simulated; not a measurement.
{"material": "A monolayer of CuSbP₂S₆, of CuInP₂S₆'s type", "series": ["Monolayers of CuInP₂S₆'s type, with X, Sb and S: the element X changes", "Monolayers of CuInP₂S₆'s type, with Cu, X and S: the element X changes", "Monolayers of CuInP₂S₆'s type, with Cu, Sb and X: the element X changes"], "method": "Plane-wave PAW DFT in VASP, with static nuclei and a dipole correction, for a free-standing layer. It's relaxed in r²SCAN+rVV10 at 600 eV and 6×6 k-points, and everything is relaxed again in each of r²SCAN, PBEsol and LDA. The polar form's lattice is relaxed. HSE06 gives single points on the r²SCAN+rVV10 structures, at 450 eV and 3×3 k-points. Levels are generalised Kohn–Sham ones, on the mesh and the lines of symmetry, or for HSE06 on its mesh and at the main method's edges and valleys. Spin–orbit coupling is left out unless it's named, and starts with spin were tried in r²SCAN+rVV10. The layer's type of structure is assumed, and it may never have been made in that form. The polar form is tested by shaking it and relaxing it again without symmetry, in one cell. A reversal is the same in every cell, on the polar form's lattice. Its path is a climbing-image elastic band without symmetry, by way of the lowest of several forms that lie midway between the polarities. Any other of those that lies under that band's top gets a band too, and the lowest top, to within 1%, is the barrier. It's tested for a lower way beside it, by its curvatures or, if it's a midway form, by a shake. HSE06's barrier is only the highest of its energies at the summits and wells of r²SCAN+rVV10's path, and not its own saddle's. Real layers switch by nuclei and moving walls, so the barrier gives no coercive field or Curie temperature. The FFT grids are set by hand, so that compared runs share them, and VASP warns wherever one is under its accurate size.", "definitions": "The cell is hexagonal, with 10 atoms. The polar shift is the height of the mobile ion (Cu or Ag) over the middle of the chalcogens' two planes. The potential's step is the electrostatic potential in the vacuum above less that below, and so is positive where the dipole points up. An electron's vacuum level is that much higher below than above. The polarisation is the dipole per area, which is ε₀ times the step. The barrier is the top of the path over the polar form, with that form's lattice held.", "known_errors": ["Against measurements, r²SCAN+rVV10's mean absolute error, as a share of their mean, is 0.4% for lattice constants (16 values; 8% in changes between like cases, with 15 of 16 the right way; mark met); 21% for polar displacements in the types of NbOI₂ and CuInP₂S₆ (8 values, mostly too low; 33% in changes between like cases, with 5 of 5 the right way; mark missed); 5% for the metals' pairing in NbOI₂'s type (3 values, mostly too high; 16% in changes between like cases, with 3 of 3 the right way; mark met); and it's right on whether one cell is polar, antipolar or centred for 17 of 17 compounds (mark met). The marks are our own, and were set beforehand. Nearly all those measurements are of bulk crystals, and some at room temperature. They don't include the lattices of SnS, SnSe, GeS or GeSe, on which the methods differ far more.", "Polarisations and barriers weren't checked against measurements. In an early sample of these monolayers, r²SCAN+rVV10's barriers differ from the RPA's by 4.6% (4 cases, mostly above, and 8% at worst). A barrier depends steeply on the lattice. Repeats with other shakes and four times the search found no lower form, and moved the relaxed barriers by up to 0.2 meV a cell in SnS, GeSe and In₂Se₃, and 2.5 meV (0.9%) in CuInP₂S₆.", "In an early sample, Quantum ESPRESSO differs from VASP by 0.1% (2 cases, mostly below, and 0.8% at worst) in the polarisation, and 3.0% (2 cases, and 47% at worst) in the barrier. Each such percentage is the sum of the differences' sizes over the sum of the values'. A later case can differ by more than the sample's worst.", "Band edges and gaps weren't checked against measurements. These methods' gaps, HSE06's included, are usually under a free layer's quasiparticle gap."], "verdict": {"r²SCAN+rVV10": "The polar form is a local minimum.", "r²SCAN": "The polar form is a local minimum.", "PBEsol": "The polar form is a local minimum.", "LDA": "The polar form is a local minimum.", "methods_agree_on_whether_it_has_a_stable_polar_form": "yes", "lower_forms": "Another form, listed below or met on the path of reversal, lies under it by at least 3 meV a cell in r²SCAN+rVV10, 12 meV a cell in PBEsol and 71 meV a cell in LDA."}, "form_relaxed_from_a_polar_start": {"r²SCAN+rVV10": {"lattice_A": [6.208], "thickness_A": 3.44, "polar_shift_A": 1.357}, "r²SCAN": {"lattice_A": [6.248], "thickness_A": 3.45, "polar_shift_A": 1.393}, "PBEsol": {"lattice_A": [6.16], "thickness_A": 3.42, "polar_shift_A": 1.345}, "LDA": {"lattice_A": [6.087], "thickness_A": 3.37, "polar_shift_A": 1.342}, "r²SCAN+rVV10_bonds_A": ["Sb: 3 S at 2.69, 3 S at 2.86", "Cu: 3 S at 2.22"], "polarisation_pC_per_m": {"r²SCAN+rVV10": 2.1, "r²SCAN": 1.93, "PBEsol": 2.38, "LDA": 2.52, "HSE06": 2.05}, "potential's_step_V": {"r²SCAN+rVV10": 0.237, "r²SCAN": 0.218, "PBEsol": 0.269, "LDA": 0.285, "HSE06": 0.232}, "gap_eV": {"r²SCAN+rVV10": 1.974, "r²SCAN": 1.996, "PBEsol": 1.717, "PBEsol with spin–orbit coupling": 1.6, "LDA": 1.678, "HSE06": 2.51}, "valence_and_conduction_edges_against_the_vacuum_above_eV": {"r²SCAN+rVV10": [-5.788, -3.813], "r²SCAN": [-5.817, -3.821], "PBEsol": [-5.598, -3.881], "PBEsol with spin–orbit coupling": [-5.589, -3.988], "LDA": [-5.722, -4.044], "HSE06": [-6.143, -3.633]}, "their_places": {"r²SCAN+rVV10": ["0.53 of the way from Γ to M", "K"], "PBEsol with spin–orbit coupling": ["0.53 of the way from Γ to M", "K"], "HSE06": ["0.53 of the way from Γ to M", "K"]}}, "other_forms'_energies_on_that_lattice_meV_per_cell": {"with no polar shift": {"r²SCAN+rVV10": 248.19, "r²SCAN": 308.2, "PBEsol": 194.4, "LDA": 179.56, "HSE06": 236.7}, "with the mobile ion in the middle plane, moved towards the other metal": {"r²SCAN+rVV10": 155.3, "r²SCAN": 194.36, "PBEsol": 113.51, "LDA": 121.55}, "with the mobile ion in the middle plane, moved towards the phosphorus": {"r²SCAN+rVV10": 227.29, "r²SCAN": 276.21, "PBEsol": 181.36, "LDA": 177.42}, "antipolar, with alternate rows of cells reversed": {"r²SCAN+rVV10": -3.3, "r²SCAN": -0.6, "PBEsol": -12.2, "LDA": -70.6}}, "other_forms'_energies_on_their_own_lattices_meV_per_cell": {"with no polar shift": {"r²SCAN+rVV10": 241.58, "r²SCAN": 298.11, "PBEsol": 190.79, "LDA": 178.98}}, "reversal_with_the_lattice_held": {"barrier_meV_per_cell": {"r²SCAN+rVV10": 176.77, "r²SCAN": 207.67, "PBEsol": 143.19, "LDA": 141.08, "HSE06": 193.23}, "methods_agree_that_the_top_is_above_the_polar_form": "yes", "route": {"r²SCAN+rVV10": "By the form with the mobile ion in the middle plane, moved towards the other metal, with a top on each side of that.", "r²SCAN": "By the form with the mobile ion in the middle plane, moved towards the other metal, with a top on each side of that.", "PBEsol": "By the form with the mobile ion in the middle plane, moved towards the other metal, with a top on each side of that.", "LDA": "By the form with the mobile ion in the middle plane, moved towards the other metal, with a top on each side of that."}, "r²SCAN+rVV10_path": {"note": "The second half is the first one's image.", "distance_over_all_atoms_A": [0.0, 0.32, 0.69, 1.06, 1.45, 1.71, 2.08], "energy_meV_per_cell": [0.0, 32.4, 112.3, 164.7, 176.8, 175.9, 155.3], "polar_shift_A": [1.36, 1.13, 0.84, 0.54, 0.34, 0.22, 0.0], "potential's_step_V": [0.24, 0.23, 0.2, 0.13, 0.06, 0.06, 0.0], "bonds_at_the_top_A": ["Sb: 1 S at 2.66, 1 S at 2.73, 1 S at 2.77, 1 S at 2.82, 1 S at 2.86, 1 S at 2.90", "Cu: 1 S at 2.29, 1 S at 2.33, 1 S at 2.37, 1 S at 2.88, 1 S at 2.98, 1 S at 3.41"], "largest_force_left_at_the_top_eV_per_A": 0.017}}, "other_forms_in_larger_cells": {"search": "The learned potential PET-MAD relaxed 96 shaken starts in cells of 1×1, 2×1 and 1×2, on the polar form's lattice. r²SCAN+rVV10 then roughly relaxed its lowest other forms, which can lead back to one that is listed above.", "r²SCAN+rVV10": [{"cell": "2×1", "energy_over_the_polar_form_meV_per_cell": -3.0, "space_group_within_0.1_A": "P2_1", "size_of_its_step_V": 0.0, "thickness_A": 3.86}, {"cell": "2×1", "energy_over_the_polar_form_meV_per_cell": 32.0, "space_group_within_0.1_A": "P2_1", "size_of_its_step_V": 0.0, "thickness_A": 4.35}]}, "r²SCAN+rVV10_structure_relaxed_from_a_polar_start": {"cell_A": [[5.3762, -3.104, 0.0], [5.3762, 3.104, 0.0], [0.0, 0.0, 18.0]], "fractional_positions": {"Cu": "0.3333 0.3333 0.5754", "Sb": "0.6667 0.6667 0.4862", "P": "0.0000 0.0000 0.5609; 0.0000 0.0000 0.4362", "S": "0.9874 0.3201 0.5956; 0.6764 0.2999 0.4044; 0.6925 0.9874 0.5956; 0.0236 0.6764 0.4044; 0.3201 0.6925 0.5956; 0.2999 0.0236 0.4044"}}, "run_times": ["r²SCAN+rVV10 relaxation in VASP, 6 runs (10 atoms): 580 to 1,360 s each on 16 vCPUs (AMD EPYC, Intel Xeon).", "r²SCAN+rVV10 single point and bands in VASP (10 atoms): 252 s on 32 vCPUs (AMD EPYC).", "r²SCAN+rVV10 relaxation in VASP, 7 runs (10 to 20 atoms): 292 to 2,197 s each on 32 vCPUs (AMD EPYC).", "r²SCAN+rVV10 elastic band in VASP, 5 runs (10 atoms): 1,858 to 4,581 s each on 32 vCPUs (AMD EPYC).", "r²SCAN relaxation in VASP, 5 runs (10 atoms): 492 to 1,566 s each on 16 vCPUs (AMD EPYC).", "r²SCAN single point and bands in VASP (10 atoms): 207 s on 32 vCPUs (AMD EPYC).", "r²SCAN relaxation in VASP, 5 runs (10 to 20 atoms): 641 to 1,924 s each on 32 vCPUs (AMD EPYC, Intel Xeon).", "r²SCAN elastic band in VASP, 5 runs (10 atoms): 1,824 to 3,155 s each on 32 vCPUs (AMD EPYC).", "PBEsol relaxation in VASP, 3 runs (10 atoms): 398 to 840 s each on 8 vCPUs (AMD EPYC).", "PBEsol single point and bands in VASP (10 atoms): 303 s on 16 vCPUs (AMD EPYC).", "PBEsol single point and bands with spin–orbit coupling in VASP (10 atoms): 900 s on 32 vCPUs (Intel Xeon).", "PBEsol relaxation in VASP, 4 runs (10 atoms): 663 to 906 s each on 16 vCPUs (AMD EPYC).", "PBEsol elastic band in VASP, 4 runs (10 atoms): 1,362 to 1,981 s each on 32 vCPUs (AMD EPYC).", "PBEsol relaxation in VASP, 2 runs (20 atoms): 148 to 1,658 s each on 32 vCPUs (AMD EPYC, Intel Xeon).", "LDA relaxation in VASP, 3 runs (10 atoms): 358 to 710 s each on 8 vCPUs (AMD EPYC).", "LDA single point and bands in VASP (10 atoms): 221 s on 16 vCPUs (AMD EPYC).", "LDA relaxation in VASP, 9 runs (10 to 20 atoms): 260 to 2,066 s each on 16 vCPUs (AMD EPYC, Intel Xeon).", "LDA elastic band in VASP, 3 runs (10 atoms): 1,448 to 1,857 s each on 32 vCPUs (AMD EPYC).", "HSE06 single point in VASP, 4 runs (10 atoms): 319 to 439 s each on 32 vCPUs (AMD EPYC, Intel Xeon).", "r²SCAN+rVV10 single points with spin in VASP (10 atoms): 660 s on 32 vCPUs (AMD EPYC).", "r²SCAN+rVV10 single points with spin in VASP (10 atoms): 418 s on 16 vCPUs (AMD EPYC).", "a search for other forms with the learned potential PET-MAD (20 atoms): 213 s on 16 vCPUs (AMD EPYC).", "r²SCAN+rVV10 single points in VASP (20 atoms): 309 s on 32 vCPUs (AMD EPYC)."]}